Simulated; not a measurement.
{"formula": "Ca2GaSn4", "space_group": "I4/mmm", "property": "optical response and colour of a metal", "method": {"name": "r²SCAN", "program": "dft", "known_error": "In our tests on 21 metals, its reflectance near 633 nm missed the measured one by 4 percentage points in the median, but by 19 to 28 in copper, TiN and AuAl₂, and in an earlier test by 38 in VN."}, "notes": ["The spectrum is that of independent particles, without local fields or spin–orbit coupling. The free electrons' damping isn't calculated, but taken as 0.1 eV. The transitions between bands are smeared by 0.1 eV, and their lifetimes, which would smooth peaks and dips, are left out.", "A reflectance is a flat surface's at normal incidence, and the colour is that of its mirror reflection in daylight. They and ε are means over polarisations. The film is free-standing and has that mean ε, and the sunlight is AM1.5G. The sphere is far smaller than the wavelength, and a value for a range is a mean over photon energy.", "The lowest plasmon is taken as the first energy at which ε₁ rises through zero with an ε₂ under 2, or under 5 if that zero is sharp. The strongest peak of energy loss can lie far higher. Over 8 eV ε₁ often grazes zero, so the plasmon can be many eV wide, and another zero could have counted. Its energy hasn't been tested against measurement.", "The remaining notes are on the crystal's structure and ground state.", "r²SCAN puts grey tin, the reference for Sn, about 0.1 eV per atom too far below white tin, the metal (against the real difference in Mehl et al., arXiv:2010.07168). So a metal's formation energy can be about 0.1 eV too high for each Sn atom, as our fit to measured intermetallics also finds, with a wide scatter. That changes its energy above the hull only where elemental Sn is a competing phase."], "structure": {"cell": {"a": 6.227, "c": 9.953}, "sites": [["Ca", "4c", 0, 0.5, 0], ["Ga", "2a", 0, 0, 0], ["Sn", "8f", 0.25, 0.25, 0.25]], "relaxed_in": "r²SCAN", "starting_structure": "a calculated one from the Alexandria database"}, "values": {"unscreened_plasma_energy_of_free_electrons_eV": 5.51, "least_unscreened_plasma_energy_over_polarisations_eV": 3.41, "polarisation_of_plasmon_and_onset": "across c", "lowest_plasmon_eV": 12.77, "interband_onset_eV": null, "reflectance_percent": {"450 nm": 70, "550 nm": 75, "633 nm": 78, "650 nm": 78}, "permittivity_at_633_nm": {"ε1": -22, "ε2": 15}, "interband_ε2": {"0.5 eV": 104, "0.75 eV": 69, "1 eV": 46, "1.25 eV": 36, "1.5 eV": 30, "2 eV": 14, "3 eV": 6.0, "5 eV": 5.4}, "plasmonic_quality_−ε1/ε2_at_633_nm": 1.4, "colour_CIELAB": {"L*": 90, "a*": 0, "b*": 4, "C*": 4}, "sunlight_absorbed_by_an_opaque_piece_percent": 24, "daylight_through_a_10_nm_film_percent": 27, "width_of_hyperbolic_range_eV": 0.0, "absorption_of_a_small_sphere_in_water_um2_per_um3": {"400 to 700 nm": 16, "700 to 1350 nm": 2.8}, "mean_interband_ε2_from_800_to_2500_nm": 52}, "ground_state": {"method": "r²SCAN", "program": "dft", "energy_above_hull_meV_per_atom": 140, "magnetic_order": "none"}, "notes_on_the_results": {"notes": ["The free electrons' plasma energy is 5.51 eV (6.3 across c and 3.4 along c). The plasmon is given for light polarised across c, where the crystal conducts best. With the transitions between bands, the lowest plasmon lies at 12.77 eV, where that polarisation's ε₁ rises through zero and ε₂, with the free electrons' part, is 0.17.", "For light polarised across c, the ε₂ of the transitions between bands is already over 1 at 0.3 eV, the lowest energy that is looked at, so no onset is given. A clear window, in which it stays under 1 just above the plasmon, is looked for only where the plasmon lies under 5 eV.", "At 633 nm, by axis, ε is −27 + 15i across c and −10 + 16i along c. Depending on the polarisation, it reflects 84% across c and 65% along c, a contrast of 19 points.", "The absorption of a small sphere of it in water has no strong, clear peak between 0.5 and 5 eV, but rises to 100 μm² per μm³ by 5 eV. The sphere's plasmon needs ε₁ near −3.5 and a small ε₂.", "From 3.08 eV to 3.19 eV, ε₁ is negative for one polarisation and positive for another. But to count as hyperbolic it has to be larger in size than ε₂ in both, and no such range is 0.05 eV wide. Within that stretch it comes nearest at 3.12 eV, where ε is −8.3 + 5.4i across c and 0.23 + 9.4i along c."]}, "run_times": {"this_property": ["r²SCAN single point with independent-particle optics (7 atoms, 7×7×7 k-mesh, 109 bands, k·p interpolation between the k-points): 89 s on 4 vCPUs (AMD EPYC)."]}}